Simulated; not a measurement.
{"formula": "Ca2NH", "space_group": "Fd-3m", "property": "dielectric response", "method": {"name": "r²SCAN perturbation theory, at 0 K", "program": "dft", "known_error": "In our tests against measurements, in r²SCAN, electronic permittivities of main-group and closed-shell compounds were typically 4% too high (65 crystals), and static ones under 20 were 4% off (85, mostly measured at room temperature), but no tested crystal was molecular or hydrogen-bonded."}, "notes": ["Any group that turns in the real crystal, and would add to the static permittivity, is held here in one orientation.", "The indices and the reflectance, at normal incidence, hold well below the gap and above the vibrations, and the polarisability is by Clausius and Mossotti's relation.", "Tensors have x along a and y in the plane of a and b, and a Born tensor is that of the atom at its site's listed position, with a row for each direction of the field.", "The listed frequencies are harmonic, at Γ and transverse, with each degenerate set given once. Stability away from Γ wasn't calculated.", "The remaining notes are on the crystal's structure and ground state.", "The gap in r²SCAN is typically 20 to 30% too narrow, by our tests."], "values": {"static_permittivity": 15.6, "electronic_permittivity": 4.83, "ionic_permittivity": 10.8, "refractive_index": 2.2, "principal_refractive_indices": [2.199, 2.199, 2.199], "birefringence": 0.0, "reflectance_below_the_gap": 0.14, "electronic_polarisability_Å3_per_formula_unit": 8.53, "static_permittivity_tensor": [[15.6, 0, 0], [0, 15.6, 0], [0, 0, 15.6]], "electronic_permittivity_tensor": [[4.83, 0, 0], [0, 4.83, 0], [0, 0, 4.83]], "born_charges_e": [{"site": "Ca", "mean": 2.1, "tensor": [[2.1, -0.11, -0.11], [-0.11, 2.1, -0.11], [-0.11, -0.11, 2.1]]}, {"site": "N", "mean": -3.09, "tensor": [[-3.09, -0.39, -0.39], [-0.39, -3.09, -0.39], [-0.39, -0.39, -3.09]]}, {"site": "H", "mean": -1.12, "tensor": [[-1.12, 0.05, 0.05], [0.05, -1.12, 0.05], [0.05, 0.05, -1.12]]}], "infrared_active_frequencies_cm-1": [205, 335, 421, 473, 755], "permittivity_that_each_adds": [0.0, 8.18, 0.17, 1.89, 0.55], "other_optical_frequencies_cm-1": [151, 163, 183, 189, 263, 291, 314, 325, 339, 360, 511, 685, 736, 752], "highest_polar_longitudinal_frequency_cm-1": 839}, "structure": {"origin_choice": 2, "cell": {"a": 10.061}, "sites": [["Ca", "32e", 0.238, 0.238, 0.238], ["N", "16c", 0, 0, 0], ["H", "16d", 0.5, 0.5, 0.5]], "relaxed_in": "r²SCAN", "starting_structure": "a measured one, of the deuterated compound, from the Crystallography Open Database"}, "ground_state": {"method": "r²SCAN", "program": "dft", "energy_above_hull_meV_per_atom": 0, "magnetic_order": "none"}, "notes_on_the_results": {"notes": ["Of the 10.8 that the ions add to the mean permittivity, 8.18 comes from the vibration at 335 cm⁻¹ (kinetic energy 82% N and 14% Ca) and 1.89 from that at 473 cm⁻¹ (80% H and 18% N). The polar vibrations' mean frequency, weighted by what each adds and taken over inverse squares, is 360 cm⁻¹.", "The lowest optical vibration's kinetic energy is 85% Ca and 15% N, and the highest one's 90% H.", "The structure's symmetry forbids piezoelectricity."]}, "run_times": {"this_property": ["r²SCAN DFPT Γ-point phonons, permittivity and Born charges with their ground state (16 atoms, 4×4×4 k-mesh, further k-points of its own for the field's response): 4 s on one H100 GPU."]}}